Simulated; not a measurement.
{"formula": "In3AlSb4", "space_group": "P-43m", "property": "band gap", "method": {"name": "HSE06, without phonons or spin–orbit coupling, but for the values that name the coupling", "program": "dft"}, "notes": ["The change that spin–orbit coupling makes to the gap is from HSE06 made self-consistent with it.", "In our tests on 16 gaps under 4 eV, HSE06 with the coupling was 0.2 eV narrower than measured on average, and it can be 1 eV narrower in an ionic crystal."], "structure": {"cell": {"a": 6.427}, "sites": [["In", "3c", 0, 0.5, 0.5], ["Al", "1a", 0, 0, 0], ["Sb", "4e", 0.2415, 0.2415, 0.2415]], "relaxed_in": "r²SCAN+rVV10", "starting_structure": "an ordered model of a disordered alloy, made by putting other elements into a structure from the Materials Project or the Crystallography Open Database and relaxing it with the learned potential PET-OMat"}, "values": {"band_gap_eV": 0.84, "gap_type": "direct", "valence_top_at": "Γ", "conduction_bottom_at": "Γ", "least_direct_gap_eV": 0.84, "band_gap_with_spin_orbit_eV": 0.6, "least_direct_gap_with_spin_orbit_eV": 0.6}, "ground_state": {"method": "r²SCAN+rVV10", "program": "dft", "energy_above_hull_meV_per_atom": 6, "band_gap_eV": 0.59, "band_gap_with_spin_orbit_eV": 0.38, "magnetic_order": "none"}, "notes_on_the_results": {"notes": ["The remaining notes are on the crystal's structure and ground state.", "Another structure of this formula, one built by analogy with a form of In₃GaSb₄, in space group I-42m, lies 5 meV per atom below the crystal."], "on_the_method": {"known_error": "In our tests on 27 semiconductors to which it gave under 1 eV, HSE06 missed the measured gap by 0.2 eV on average."}}, "run_times": {"this_property": ["HSE06 single point with band energies (8 atoms, 54 k-points, bands at 2 k-points): 41 s on 16 vCPUs (AMD EPYC).", "HSE06 single point (8 atoms, 3×3×3 k-mesh): 9 s on 16 vCPUs (AMD EPYC).", "HSE06+SOC single point (8 atoms, 3×3×3 k-mesh): 57 s on 16 vCPUs (AMD EPYC).", "Together these used 29 vCPU-minutes."]}}